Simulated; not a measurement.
{"formula": "CH5NaO6P2", "space_group": "P2_1/c", "property": "electric field gradients and quadrupole couplings", "method": {"name": "r²SCAN+rVV10", "program": "dft", "known_error": "In our tests on 74 crystals, 83 quadrupole couplings of various elements lay typically 10% from the measured ones, and within 25% four times in five, though small ones can be far off."}, "notes": ["The gradients are for atoms at rest. Vzz is the tensor's principal value of largest size. A coupling is the size of eQVzz/h, for the isotope's tabulated quadrupole moment Q (Stone, IAEA, INDC(NDS)-0833, 2021). A site's number counts its element's sites in the structure's order.", "Our tests had no ²H. Where water or a CH₃, NH₃ or NH₄ group turns, a measured coupling is an average, and can be far smaller.", "The remaining notes are on the crystal's structure and ground state.", "The gap in r²SCAN+rVV10 is typically 20 to 30% too narrow, by our tests."], "caution": "Some of these results are doubtful; see the notes after them.", "values": {"sites": {"Na1": {"Vzz_1e21_V_per_m2": -1.34, "asymmetry": 0.67, "Vzz_axis": "at 20° to its shortest bond (to O)", "isotope": "23Na", "quadrupole_coupling_size_MHz": 3.36, "highest_NQR_line_MHz": 1.8}, "Na2": {"Vzz_1e21_V_per_m2": 1.03, "asymmetry": 0.33, "Vzz_axis": "towards a neighbouring O", "isotope": "23Na", "quadrupole_coupling_size_MHz": 2.59, "highest_NQR_line_MHz": 1.32}, "H1": {"Vzz_1e21_V_per_m2": 2.13, "asymmetry": 0.13, "isotope": "2H", "quadrupole_coupling_size_MHz": 0.147, "highest_NQR_line_MHz": 0.115}, "H2": {"Vzz_1e21_V_per_m2": 2.71, "asymmetry": 0.03, "isotope": "2H", "quadrupole_coupling_size_MHz": 0.187, "highest_NQR_line_MHz": 0.142}, "H3": {"Vzz_1e21_V_per_m2": 1.06, "asymmetry": 0.28, "isotope": "2H", "quadrupole_coupling_size_MHz": 0.073, "highest_NQR_line_MHz": 0.06}, "H4": {"Vzz_1e21_V_per_m2": 2.68, "asymmetry": 0.03, "isotope": "2H", "quadrupole_coupling_size_MHz": 0.185, "highest_NQR_line_MHz": 0.14}, "H5": {"Vzz_1e21_V_per_m2": 1.96, "asymmetry": 0.12, "isotope": "2H", "quadrupole_coupling_size_MHz": 0.136, "highest_NQR_line_MHz": 0.106}, "C": {"Vzz_1e21_V_per_m2": 0.34, "asymmetry": 0.22}, "P1": {"Vzz_1e21_V_per_m2": 3.09, "asymmetry": 0.9}, "P2": {"Vzz_1e21_V_per_m2": 3.24, "asymmetry": 0.45}, "O1": {"Vzz_1e21_V_per_m2": 10.6, "asymmetry": 0.91, "isotope": "17O", "quadrupole_coupling_size_MHz": 6.55, "highest_NQR_line_MHz": 1.76}, "O2": {"Vzz_1e21_V_per_m2": 10.3, "asymmetry": 0.65, "isotope": "17O", "quadrupole_coupling_size_MHz": 6.37, "highest_NQR_line_MHz": 1.79}, "O3": {"Vzz_1e21_V_per_m2": 8.07, "asymmetry": 0.24, "isotope": "17O", "quadrupole_coupling_size_MHz": 5.0, "highest_NQR_line_MHz": 1.48}, "O4": {"Vzz_1e21_V_per_m2": 7.99, "asymmetry": 0.25, "isotope": "17O", "quadrupole_coupling_size_MHz": 4.95, "highest_NQR_line_MHz": 1.47}, "O5": {"Vzz_1e21_V_per_m2": 10.2, "asymmetry": 0.89, "isotope": "17O", "quadrupole_coupling_size_MHz": 6.32, "highest_NQR_line_MHz": 1.7}, "O6": {"Vzz_1e21_V_per_m2": 8.72, "asymmetry": 0.28, "isotope": "17O", "quadrupole_coupling_size_MHz": 5.4, "highest_NQR_line_MHz": 1.6}}}, "structure": {"cell": {"a": 7.931, "b": 8.024, "c": 11.272, "beta": 123.01}, "sites": [["Na", "2a", 0, 0, 0], ["Na", "2d", 0.5, 0, 0.5], ["H", "4e", 0.0805, 0.2034, 0.352], ["H", "4e", 0.1754, 0.023, 0.5948], ["H", "4e", 0.2768, 0.7364, 0.5036], ["H", "4e", 0.2807, -0.0295, 0.7742], ["H", "4e", 0.3882, 0.544, 0.739], ["C", "4e", 0.213, 0.0721, 0.697], ["P", "4e", 0.0205, 0.6238, 0.8225], ["P", "4e", 0.4035, 0.2298, 0.7453], ["O", "4e", 0.0233, 0.1784, 0.825], ["O", "4e", 0.1154, 0.7277, 0.4279], ["O", "4e", 0.1556, 0.0262, 0.3748], ["O", "4e", 0.308, 0.1155, 0.1583], ["O", "4e", 0.4556, 0.6495, 0.7979], ["O", "4e", 0.478, 0.7442, 0.0957]], "relaxed_in": "r²SCAN+rVV10", "starting_structure": "a measured one from the Crystallography Open Database"}, "ground_state": {"method": "r²SCAN+rVV10", "program": "dft", "energy_above_hull_meV_per_atom": 30, "magnetic_order": "none"}, "notes_on_the_results": {"notes": ["Where the asymmetry is near 1, Vzz's sign and axis say little."]}, "run_times": {"this_property": ["r²SCAN+rVV10 single point with electric field gradients (60 atoms, 60 k-points): 23 s on 16 vCPUs (AMD EPYC)."]}}